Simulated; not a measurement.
{"formula": "Ni3Si", "space_group": "Pm-3m", "property": "the elastic constants, and the bulk, shear and Young's moduli", "method": {"name": "small strains, starting from the crystal as relaxed in BEEF-vdW", "program": "VASP 6.6.1", "run_in": "BEEF-vdW", "as_run": ["VASP strained the relaxed crystal, in BEEF-vdW."], "in_general": "The cell is strained slightly along each independent direction, its atoms are relaxed, and the elastic constants are read from the stresses, in the ground state's own method and magnetic order. The moduli are Hill's means for a dense polycrystal at 0 K. They say how a perfect crystal gives at first, and nothing of when it yields or breaks. Our DFT code, VASP or ABINIT gives the forces and stresses, and our own scripts fit the constants to them. Outside our DFT code they also relax the atoms, and they correct VASP's stress for its cutoff."}, "notes": ["VASP strained the relaxed crystal, in BEEF-vdW."], "values": {"bulk_modulus_in_GPa": 203, "shear_modulus_in_GPa": 100, "Young's_modulus_in_GPa": 258}, "structure": {"cell": {"a": 3.522}, "sites": [["Ni", "3c", 0, 0.5, 0.5], ["Si", "1a", 0, 0, 0]], "relaxed_in": "BEEF-vdW", "starting_structure": "a calculated one from the Materials Project"}, "notes_on_the_results": {"notes": ["Elastic constants in GPa (atoms relaxed under strains of about 2%): C₁₁ = 296, C₁₂ = 156, C₄₄ = 127.", "A polycrystal, by Hill's mean: bulk modulus 203 GPa, shear modulus 100 GPa, Young's modulus 258 GPa, Poisson's ratio 0.29."]}, "run_times": {"this_calculation": ["The learned potential PET-OMat, finite-difference Hessian to precondition DFT's relaxation, 2 runs (4 atoms): 1 s each on 4 vCPUs (AMD EPYC).", "VASP, BEEF-vdW relaxation in a fixed cell for the elastic constants, 2 runs (4 atoms, 21×21×21 k-mesh, 1 step): 3.3 to 3.9 min each on 16 vCPUs.", "Together these used 1.9 vCPU-hours."]}}